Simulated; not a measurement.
{"formula": "CsTi2Cl7", "space_group": "P2_1/m", "property": "relaxed structure and formation energy", "method": {"name": "r²SCAN+U+rVV10 (U = 1.4 eV on Ti)", "program": "dft", "known_error": "On oxides and halides with a U in our tests, it missed measured formation enthalpies by 0.03 eV per atom and volumes by 2% on average. Its competing phases and elements may have used one too. Put on one zero, their energies agreed within 0.13 meV per atom in nine of ten, but about one magnetic run in fifty ended in another state."}, "notes": ["The hull is built from a list of measured and predicted phases of these elements, in the same method. Most of those were relaxed by a learned potential and then loosely by DFT, which in a few left the potential's cell as it was.", "The energies of the metals with a U, and of O₂, F₂ and Cl₂, each have a shift that is fitted to measured formation enthalpies.", "A label such as Cl1 counts that element's sites, in the structure's order.", "The formation energy is relative to bcc Cs, Ti's fitted energy and Cl₂'s fitted energy.", "In our tests on five chlorides and bromides, the gap in r²SCAN with a U was up to 1.5 eV too narrow.", "r²SCAN+U+rVV10 can choose the wrong magnetic order, or give one to a crystal that really has none.", "A U can give moments to a compound with one d electron that really has none, as it does the metal SrVO₃, and VO₂, whose ions really pair."], "caution": "Some of these results are doubtful; see the notes after them.", "values": {"formation_energy_eV_per_atom": -2.034, "energy_above_hull_meV_per_atom": 7, "band_gap_eV": 1.9, "gap_is_direct": false, "least_direct_gap_eV": 1.91, "density_g_per_cm3": 2.99, "volume_Å3_per_atom": 26.46, "magnetic_order": "antiferromagnetic", "kind_of_order_is_decided_in_this_method": true, "net_moment_μB_per_formula_unit": 0.0, "dimensions_of_bonding": 3, "is_polar": false, "nearest_neighbours_Å": {"Ti–Cl": 2.27, "Cs–Cl": 3.55}, "neighbours": {"Cs": "12 Cl at 3.55 to 3.71 Å [CsCl₁₂ anticuboctahedron]", "Ti": "6 Cl at 2.27 to 2.52 Å [TiCl₆ octahedron, uneven bonds, angles 80 to 98°]", "Cl1, Cl2 and Cl3": "2 Ti at 2.48 to 2.52 Å (81 to 82° apart) and 2 Cs at 3.61 to 3.71 Å", "Cl4": "1 Ti at 2.27 Å and 2 Cs at 3.55 and 3.64 Å", "Cl5": "2 Ti at 2.44 and 2.45 Å (92° apart) and 1 Cs at 3.69 Å"}, "shortest_distances_of_other_pairs_Å": {"Ti–Ti": 3.27}, "lowest_mixture_of_other_formulas": [{"formula": "TiCl3", "space_group": "P-1", "share_of_atoms": 0.533, "formation_energy_eV_per_atom": -1.898, "structure_is_from": "the Materials Project"}, {"formula": "Cs3Ti2Cl9", "space_group": "Cmc2_1", "share_of_atoms": 0.467, "formation_energy_eV_per_atom": -2.166, "structure_is_from": "the Materials Project"}], "energy_above_that_mixture_meV_per_atom": -11}, "measured": ["Measured on CsTi2Cl7 (P2/c): volume 26.16 Å³/atom (diffraction)."], "structure": {"cell": {"a": 6.27, "b": 11.711, "c": 7.209, "beta": 90.96}, "sites": [["Cs", "2e", 0.0585, 0.25, 0.3627], ["Ti", "4f", 0.4054, 0.1102, 0.8546], ["Cl", "2e", 0.1062, 0.25, 0.8644], ["Cl", "2e", 0.5621, 0.25, 0.6363], ["Cl", "2e", 0.5544, 0.25, 0.0891], ["Cl", "4f", 0.2503, 0.004, 0.6264], ["Cl", "4f", 0.2647, 0.5006, 0.1132]], "relaxed_in": "r²SCAN+U+rVV10 (U = 1.4 eV on Ti)", "before_relaxation": {"source": "a calculated one from the Materials Project", "space_group": "P2_1/m", "cell": {"a": 6.491, "b": 11.37, "c": 7.378, "beta": 92.89}, "sites": [["Cs", "2e", 0.0652, 0.25, 0.3714], ["Ti", "4f", 0.4151, 0.1146, 0.8718], ["Cl", "2e", 0.1174, 0.25, 0.8695], ["Cl", "2e", 0.5557, 0.25, 0.6501], ["Cl", "2e", 0.5591, 0.25, 0.1075], ["Cl", "4f", 0.2593, 0.0029, 0.6445], ["Cl", "4f", 0.2676, 0.5026, 0.11]]}}, "notes_on_the_results": {"notes": ["DFT reaches this structure both by itself and after a learned potential has taken the relaxation's first steps. No distortion of lower symmetry was looked for, except any that an order of spins or orbitals brings, so the crystal may be unstable against one.", "Through its 6 Cl, Ti shares a face with 1 Ti, and an edge with 1 Ti. That count leaves out Cs.", "The crystal lies 7 meV per atom above another structure of this formula, a measured one (COD 1540763) in space group P2/c. That structure has a formation energy of −2.041 eV per atom and 25.9 Å³ per atom, and is listed with 20 atoms in its primitive cell. On its own mesh of k-points, that structure's gap is 1.8 eV in r²SCAN+U+rVV10 (a full calculation may find another magnetic order, and a gap that differs by about 1 eV).", "Occupations of the d shells' natural orbitals, out of 1 for each spin, with U = 1.4 eV on Ti: Ti, majority 0.98, 0.29, 0.21, 0.13, 0.12 and minority 0.24, 0.20, 0.10 × 2, 0.06.", "The electrons with a U may settle in several states, and this is the lowest that a search found in this cell.", "The band gap is indirect, from the zone-boundary point k = (0, 0, 0.5) to the zone-boundary point k = (0.5, 0.5, 0). The least direct gap lies at the zone-boundary point k = (0.5, 0, 0). Here k is in the reciprocal axes of the conventional cell."]}, "run_times": {"relaxation_and_ground_state": ["r²SCAN+U+rVV10 single point, 2 runs (20 atoms, 18 k-points, spin-polarised): 31 to 33 s each on 16 vCPUs (AMD EPYC).", "r²SCAN+U+rVV10 search for the lowest filling of the orbitals, 3 runs (20 atoms, 6 k-points, spin-polarised, light settings): 45 s to 13 min each on 4 vCPUs (AMD EPYC), summing to 20 min.", "r²SCAN+U+rVV10 single point, 25 runs (spin-polarised): from 12 s (20 atoms, 16 k-points, light settings) to 47 s (20 atoms, 72 k-points) on 16 vCPUs (AMD EPYC), summing to 8.7 min.", "r²SCAN+U+rVV10 single point, 3 runs (20 atoms, light settings): from 15 s (16 k-points) to 33 s (12 k-points, spin-polarised) on 4 vCPUs (AMD EPYC), summing to 72 s.", "r²SCAN+U+rVV10 relaxation, 4 runs (20 atoms, spin-polarised): from 24 s (12 k-points, 5 steps) to 43 s (36 k-points, 7 steps) on 16 vCPUs (AMD EPYC), summing to 2.4 min.", "r²SCAN+U+rVV10 single point with band energies, 2 runs (20 atoms, 72 k-points, spin-polarised): 79 s (bands at 60 k-points) and 86 s (bands at 76 k-points) on 16 vCPUs (AMD EPYC).", "Together these used 5.4 vCPU-hours."]}}